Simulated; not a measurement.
{"formula": "NiCl2", "space_group": "R-3m", "property": "the electronic and static permittivities, Born charges and optical vibrations at Γ", "method": {"name": "a repeat of the dielectric response, starting from the crystal as relaxed in r²SCAN+U+rVV10 (U = 2.4 eV on Ni)", "program": "VASP 6.6.1", "run_in": "PBEsol+U", "the_first_calculation_was_run_in": "PBEsol+U", "as_run": ["VASP calculated the response to a field by perturbation theory, and the vibrations at Γ from displacements in PBEsol+U, for the crystal as our DFT code relaxed it, in its magnetic order."], "by_quantity": ["birefringence: PBEsol+U, of the electrons alone, at long wavelengths, on the crystal relaxed again in that; in size", "electronic permittivity, static permittivity: PBEsol+U, on the crystal relaxed again in that", "refractive index: PBEsol+U, of the electrons alone, at long wavelengths, on the crystal relaxed again in that"], "the_first_calculation_in_general": "Perturbation theory gives the electronic permittivity and Born charges, without dispersion corrections. Where it can't take the ground state's functional, the crystal is relaxed in another. Harmonic vibrations give the ions' part. Against measurements, r²SCAN's electronic permittivity was typically 5% off (HSE06's 2%), at worst 31% high or 66% low, and the top frequency 3%. Across 120 crystals, r²SCAN's static permittivity was typically 4% off below 20, and 21% above. Our DFT code gives the electrons' response and force constants. A repeat uses VASP. Our own scripts take slopes where VASP gives only forces or Berry phases, impose symmetry and sum rules, find the modes, and apply Gonze and Lee's formulas.", "caveats": ["VASP's response to a field is on a fixed k-mesh, and unlike our DFT code's has no test of its own error."]}, "notes": ["VASP calculated the response to a field by perturbation theory, and the vibrations at Γ from displacements in PBEsol+U, for the crystal as our DFT code relaxed it, in its magnetic order.", "VASP's response to a field is on a fixed k-mesh, and unlike our DFT code's has no test of its own error."], "structure": {"cell": {"a": 3.467, "c": 17.231}, "sites": [["Ni", "3a", 0, 0, 0], ["Cl", "6c", 0, 0, 0.2562]], "relaxed_in": "r²SCAN+U+rVV10 (U = 2.4 eV on Ni)", "starting_structure": "a measured one from the Crystallography Open Database"}, "values": {"electronic_permittivity": 3.41, "static_permittivity": 4.8, "refractive_index": 1.847, "birefringence": 0.286, "lowest_optical_vibration_at_Γ_in_cm⁻¹": 171, "highest_vibration_at_Γ_without_the_longitudinal_shift_in_cm⁻¹": 288, "highest_vibration_at_Γ_with_the_longitudinal_shift_in_cm⁻¹": 301}, "notes_on_the_results": {"notes": ["Electronic permittivity ε∞, with the ions held: 3.75 in the plane of a and b and 2.73 along c, with a mean of 3.41. Well below the gap and above the vibrations, the mean gives a refractive index of 1.847, and the birefringence is 0.286, with the lower index for a field along c.", "Born charges in e, as means over directions: Ni +1.73 (principal values +0.93, +2.13 and +2.13), Cl −0.87 (principal values −1.07, −1.07 and −0.47).", "Static permittivity, with the ions free and the cell held: 5.79 in the plane of a and b and 2.97 along c, with a mean of 4.85. Of the 1.44 that the ions add to the mean, 1.35 comes from the vibration at 230 cm⁻¹ (kinetic energy 55% Ni and 45% Cl). The polar vibrations' mean frequency, weighted by what each adds and taken over inverse squares, is 233 cm⁻¹.", "Optical vibrations at Γ, without the longitudinal shift, in cm⁻¹: 171 (×2), 230* (×2), 256, 288*. Those marked * are infrared-active. The lowest one's kinetic energy is 100% Cl, and the highest one's 55% Ni and 45% Cl. With the field that a long polar wave brings, the highest frequency in any direction is 301 cm⁻¹."]}, "run_times": {"this_calculation": ["VASP, PBEsol+U DFPT permittivity and Born charges with their ground state (6 atoms, 196 k-points, spin-polarised): 7.2 min on 16 vCPUs (AMD EPYC).", "VASP, PBEsol+U forces in one displaced cell for Γ phonons, 3 runs (6 atoms, 128 k-points, spin-polarised): 82 to 95 s each on 16 vCPUs, summing to 4.5 min.", "Together these used 3.1 vCPU-hours."]}}